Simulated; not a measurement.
{"formula": "PtOF2", "space_group": "Pca2_1", "property": "large polarons", "method": {"name": "r²SCAN+rVV10, by Fröhlich's model and Feynman's solution of it, from the band masses, the Born charges and the vibrations at Γ, with the response to a field in r²SCAN", "program": "dft", "known_error": "In our tests on six simple semiconductors and halides, the electrons' coupling lay within 20% of the value that follows from measurements in five (listed by Devreese, arXiv:cond-mat/0004497) and was half of it in CuCl (whose measured phonon we took from memory), and holes, edges of d or f bands and compounds of Pb, Bi or Po weren't tested."}, "notes": ["Spin–orbit coupling is left out. Where an edge is made of the levels of Pt, other than s levels, it can change that carrier's mass severalfold, and the other values change with the mass.", "Masses are in electron masses, at the polar phonons' energy from each band edge, and α is the Fröhlich coupling. The model leaves out short-range forces, which can trap a carrier whatever its α.", "Here k is in the reciprocal vectors of the cell that is given.", "The remaining notes are on the crystal's structure and ground state.", "With spin–orbit coupling a gap in r²SCAN+rVV10 is usually too narrow, so it needn't be nearer the real one than the gap without."], "caution": "Some of these results are doubtful; see the notes after them.", "structure": {"cell": {"a": 4.895, "b": 7.478, "c": 4.938}, "sites": [["Pt", "4a", 0.007, 0.1625, 0], ["O", "4a", 0.1461, 0.0721, 0.3508], ["F", "4a", 0.1541, 0.3816, 0.1218], ["F", "4a", 0.1644, 0.7339, 0.1675]], "relaxed_in": "r²SCAN+rVV10", "starting_structure": "a calculated one from the Open Quantum Materials Database"}, "values": {"electron_frohlich_coupling": 0.776, "electron_polaron_binding_meV": 45, "electron_polaron_mass_m_e": 2.4, "hole_frohlich_coupling": 1.78, "hole_polaron_binding_meV": null, "hole_polaron_mass_m_e": null, "mean_longitudinal_polar_phonon_meV": 57}, "ground_state": {"method": "r²SCAN+rVV10", "program": "dft", "energy_above_hull_meV_per_atom": 40, "magnetic_order": "none"}, "notes_on_the_results": {"notes": ["ε∞ is 5.63 and ε₀ is 7.01, and 1/ε∞ − 1/ε₀, as a mean over directions, is 0.0340. The longitudinal polar modes that screen most lie between 27 and 87 meV. One mean stands for them only roughly.", "Electrons, at Γ: the conductivity mass is 2.0, and α uses ⟨√m⟩² = 2.1. Summed over the polar modes, α is 0.78, and with a mean phonon of 57 meV the length √(ħ/2mω) is 5.6 Å. That is only a few atomic spacings, so the model's values are rough. The polaron is bound by 44.8 meV, and its mass is 2.4.", "Holes, at the zone-boundary point k = (0, 0.5, 0): the conductivity mass is 9.7, and α uses ⟨√m⟩² = 11. Summed over the polar modes, α is 1.78, and with a mean phonon of 57 meV the length √(ħ/2mω) is 2.4 Å. The polaron is bound by 105 meV, and its mass is 14. With the band's anisotropy, the coupling is taken to add to the polaron's mass as α = 1.98 would in a round band. The polaron's binding and mass count as no value, and α is rough, since the length is too short for a model that treats the crystal as a continuum.", "The stiffness against its softest strain is too small, or too uncertain, to tell whether the structure is mechanically stable.", "With so narrow a calculated gap, ε∞ and a light band's mass can be far off, and the polarons' values with them.", "The remaining notes are on the crystal's structure and ground state.", "In our tests on compounds of Rh, Ir, Pd, Pt or Au with oxygen or a halogen, so narrow a gap in r²SCAN+rVV10 was typically 45 to 65% narrower than HSE06's, which may itself be too wide."]}, "run_times": {"this_property": ["r²SCAN+rVV10 finite-difference Γ-point phonons with their ground state (16 atoms, 150 k-points): 4.1 min on 16 vCPUs (Intel Xeon).", "r²SCAN DFPT permittivity and Born charges with their ground state (16 atoms, 150 k-points, further k-points of its own for the field's response): 37 s on 16 vCPUs (Intel Xeon).", "r²SCAN+rVV10 single point with band energies, 2 runs (16 atoms, 75 k-points, bands at 56 k-points): 11 s each on 16 vCPUs (Intel Xeon).", "Together these used 82 vCPU-minutes."]}}